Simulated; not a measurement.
{"formula": "RuO2", "space_group": "Pa-3", "property": "relaxed structure and ground state", "method": {"name": "r²SCAN", "program": "VASP 6.6.1", "in_general": "The crystal is relaxed with density functional theory in VASP, a plane-wave PAW code, using r²SCAN, a meta-GGA functional, with spin. DFT starts from a learned potential's guess (PET-MAD or PET-OMat) where that lies near the starting structure, and from the starting structure too where the guess goes far. A few collinear magnetic orders are tried wherever a moment survives, and the relaxation keeps the starting symmetry unless such an order lowers it. All this is at 0 K, for perfectly ordered crystals, without zero-point energy, spin–orbit coupling, a Hubbard U or long-range dispersion forces. VASP gives the energies, forces and stresses, and our own optimiser moves the atoms and the cell, with the stress corrected for the finite cutoff.", "caveats": ["The ground state's runs didn't search the filling of the open d or f shell, so a state of lower energy, perhaps with a gap, may have been missed."]}, "values": {"volume_Å3_per_atom": 9.5, "density_g_per_cm3": 7.75, "formation_energy_eV_per_atom": -1.131, "cohesive_energy_eV_per_atom": 5.1, "band_gap_eV": 0.0, "magnetic_order": "antiferromagnetic", "net_spin_moment_μB_per_formula_unit": 0.0, "largest_atomic_spin_moment_μB": 0.59}, "structure": {"cell": {"a": 4.85}, "sites": [["Ru", "4a", 0, 0, 0], ["O", "8c", 0.3504, 0.3504, 0.3504]], "relaxed_in": "r²SCAN", "starting_structure": "a calculated one from the Materials Project", "before_relaxation": {"space_group": "Pa-3", "cell": {"a": 4.842}, "sites": [["Ru", "4a", 0, 0, 0], ["O", "8c", 0.3509, 0.3509, 0.3509]]}}, "notes_on_the_results": {"notes": ["Relaxed RuO₂: space group Pa-3, 12 atoms in the primitive cell, 9.50 Å³ per atom, 7.75 g/cm³", "Neighbours: Ru has 6 O at 1.99 Å [RuO₆ octahedron, angles 82 to 98°]. O has 3 Ru at 1.99 Å. The shortest Ru–Ru distance is 3.43 Å.", "Formation energy: −1.131 eV per atom, from hcp Ru (space group P6_3/mmc) and O₂ molecules.", "Magnetism: antiferromagnetic, with no net moment. Spins are opposed in 2/3 of the Ru–Ru pairs at 3.43 Å and in none at 4.85 Å. The spins form alternating (100) layers, 2.4 Å apart. The moments within atomic spheres, whose radii are about 0.4 of each atom's shortest bond and so grow with it, are Ru ±0.59 μB.", "This is the lowest state found from nine collinear starts. On the structure relaxed from parallel spins, rougher runs with fewer k-points give the states these energies in meV per Ru, by the share of Ru–Ru pairs that are opposed: this order (2/3 at 3.42 Å and none at 4.84 Å), −7.2; half at 3.42 Å and none at 4.84 Å (0.2 to 0.5 μB on Ru), −2.8; 2/3 at 3.42 Å and 1/3 at 4.84 Å (0.3 μB on Ru), −1.8; no moments, 0. With each relaxed and with the full k-points, this state lies 7.8 meV per Ru below the state without moments.", "Band gap (r²SCAN): none, so it is a metal. The density of states at the Fermi level, averaged over about 0.1 eV, is 0.41 per eV per atom."]}, "run_times": {"this_calculation": ["VASP, r²SCAN single point, 9 runs: from 37 s (12 atoms, 128 k-points, light settings) to 19 min (24 atoms, 64 k-points, spin-polarised, light settings) on 4 vCPUs (Intel Xeon), summing to 48 min.", "VASP, r²SCAN single point, 3 runs (spin-polarised): from 5.1 min (12 atoms, 392 k-points) to 7.2 min (24 atoms, 64 k-points, light settings) on 16 vCPUs, summing to 18 min.", "The learned potential PET-OMat, finite-difference Hessian to precondition DFT's relaxation, 5 runs (12 atoms): 8 to 14 s each on 4 vCPUs, summing to 54 s.", "VASP, r²SCAN relaxation, 5 runs (12 atoms, 250 k-points, spin-polarised): from 2.5 min (2 steps) to 8.6 min (3 steps) on 16 vCPUs (AMD EPYC), summing to 21 min.", "VASP, r²SCAN single point with band energies (12 atoms, 392 k-points, bands at 288 k-points, spin-polarised): 11 min on 16 vCPUs (AMD EPYC).", "Together these used 17 vCPU-hours."]}}